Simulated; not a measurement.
{"formula": "Ta6FeGa", "space_group": "Pm-3", "property": "magnetic ground state among collinear orders", "method": {"name": "r²SCAN", "program": "dft", "known_error": "On metals of V to Ni other than oxides and halides in our tests, it told rightly whether a magnet has a net moment or is an antiferromagnet in 82 of 96, made strong magnets' net moments 14% too large on average, and gave moments to 13 of 22 that have no magnetic order. Its competing phases and elements may have used any of our builds. Put on one zero, their energies agreed within 0.13 meV per atom in nine of ten, but about one magnetic run in fifty ended in another state."}, "notes": ["The moments are spins alone, and a site's is that within a sphere whose radius is about 0.4 of its atom's shortest bond.", "The values with spin–orbit coupling rest on a further run, with no atom moved and the spins started along c. All the others leave it out.", "r²SCAN puts the magnetic metals Cr, Fe and Co too low in energy beside many of their compounds, so one that has been made can seem unstable, most of all where that element is among its competing phases.", "Plain r²SCAN's moments in the antiferromagnetic metals that we tested were about right where the measured ones are large, but 1 to 2 μB too high where those are about 2 μB or less. Plain r²SCAN also gives moments, small or large, to many metals that have no magnetic order."], "caution": "Some of these results are doubtful; see the notes after them.", "values": {"magnetic_order": "antiferromagnetic", "kind_of_order_is_decided_in_this_method": true, "net_moment_μB_per_formula_unit": 0.0, "site_moments_μB": {"Fe": [2.28, -2.28]}, "with_spin_orbit": {"sizes_of_spin_moments_μB": {"Fe": 2.27}}, "without_it_on_the_same_k_points": {"sizes_of_spin_moments_μB": {"Fe": 2.27}}, "list_of_orders": [{"order": "the ground state's order (spins opposed in all of the Fe–Fe pairs at 5.12 Å)", "energy_meV_per_magnetic_atom": -76}, {"order": "spins opposed in 2/3 of the Fe–Fe pairs at 5.12 Å", "energy_meV_per_magnetic_atom": -73}, {"order": "spins opposed in 1/3 of the Fe–Fe pairs at 5.12 Å", "energy_meV_per_magnetic_atom": -26}, {"order": "parallel spins on Fe", "energy_meV_per_magnetic_atom": 0}]}, "structure": {"cell": {"a": 5.122}, "sites": [["Ta", "6f", 0.2459, 0, 0.5], ["Fe", "1a", 0, 0, 0], ["Ga", "1b", 0.5, 0.5, 0.5]], "relaxed_in": "r²SCAN", "starting_structure": "a calculated one from the Alexandria database"}, "ground_state": {"method": "r²SCAN", "program": "dft", "energy_above_hull_meV_per_atom": 74}, "notes_on_the_results": {"notes": ["By their coarse meshes of k-points, the list's energies can be several meV off.", "Spins are opposed in all of the Fe–Fe pairs at 5.12 Å and in none at 7.24 Å. The spins form alternating (111) layers, 3.0 Å apart.", "This is the lowest state found from eight collinear starts. The list's distances and energies, per Fe, are from rougher runs with fewer k-points, on the structure relaxed from parallel spins. With the two compared states relaxed and with the full k-points, this state lies 84 meV per Fe below the state whose large Fe spins are parallel. The list leaves out the state without moments, which lies at +127."]}}